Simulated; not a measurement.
{"material": "amorphous SiO₂/largely crystalline HfO₂ with an oxide layer of 75% Nd and 25% Mo", "family": "dipole layers between amorphous silica and largely crystalline hafnia", "design": {"dopant": "Nd", "codopant": "Mo", "share": 25}, "added_cations_1e14_per_cm2": {"Mo": 1.81, "Nd": 5.44}, "method": "Learned potentials made this structure. NEP89 quenched the two films, and PET-MAD relaxed them, and then, with every mass set to 25 u, melted the middle of the stack at 5000 K, held it at 3200 K for 4.5 ps, cooled it to 1400 K in 9 ps and then to 100 K, and relaxed it. r²SCAN in our DFT code at 500 eV (PAW, Γ point, dipole correction) then relaxed it for up to 12 steps, towards 0.12 eV/Å. Atoms tagged 0 stayed where the potentials put them, and those tagged 2 moved as one body. The undoped stacks' and crystalline oxides' values were calculated beforehand in our DFT code, with the same PAW files. A threshold shift is the vacuum step of a blank, which is the same stack with a layer of HfO₂, less this stack's. The learned potential is poor for open 4f shells, so it melted La in place of Nd, and only the DFT relaxation tells the two apart. There Nd is trivalent, with its 4f electrons held in the core, so their levels are left out of the gap.", "check_against_measurements": "This method missed its check: for six elements, differences between mean shifts were 0.32 V off, where 0.25 was allowed and predicting no change gives 0.44. That supports a large change's direction, and not its size. The other quantities are unchecked. No measured shift was compared for Mo. No measured shift was compared for Nd.", "limits": "There is no silicon channel, gate metal or fixed charge, and the layer was put at the interface by hand. The potentials have no explicit long-range electrostatics. PET-MAD's energies favour large dipoles more than r²SCAN's do, so it probably exaggerates differences between layers. The slab's free faces can set its gap. The melt's height is fixed by an assumed volume for each oxide, which the added thickness mostly repeats.", "note": "This is one small glass. Its step scatters from glass to glass by 0.6 to 1.2 V, depending on the layer, so only the mean of many is a prediction. A state's shares are as our DFT code divides it among the atoms, and another division would give other shares.", "caution": "Some of these results are doubtful; see the notes after them.", "zero_of_the_shifts": "The blank only adds HfO₂ to HfO₂, which should shift nothing, yet its vacuum step lies 0.26 ± 0.05 V from that of the stack with no layer, for an unknown cause. So the zero of these shifts is unsure by about that much, and those from the blank were mostly more negative than the measured ones.", "threshold_shift_of_all_cells_V": {"mean": -0.444, "standard_error": 0.076, "cells": 126, "mean_from_the_stack_with_no_layer": -0.181}, "r2SCAN": {"vacuum_step_hafnia_less_silica_eV": -1.263, "slab_gap_eV": 2.442, "highest_filled_state_shares": {"Si": 0.0, "O": 0.95, "Hf": 0.05, "Nd": 0.0, "Mo": 0.0}, "lowest_empty_state_shares": {"Si": 0.0, "O": 0.41, "Hf": 0.02, "Nd": 0.02, "Mo": 0.55}, "threshold_shift_V": -1.042, "largest_force_left_eV_per_angstrom": 0.09, "dopants": {"Mo": {"effective_coordination_number": 4.06, "oxygen_bond_angstrom": 1.811, "share_of_its_oxygens_on_Si": 0.4, "share_of_its_oxygens_on_Hf": 0.2}, "Nd": {"effective_coordination_number": 5.98, "oxygen_bond_angstrom": 2.404, "share_of_its_oxygens_on_Si": 0.57, "share_of_its_oxygens_on_Hf": 0.37}}, "Si_O_Si_bridges": 39, "oxygens_on_one_Si": 18, "O_O_bonds": 0}, "structure_from_the_learned_potentials": {"cell_angstrom": [10.5, 10.5, 30.0], "elements": "Si O Si Si Si O O Si O O Si O O O O O Si O Si O O O O Si O Si Si O O O O Si O O O Si Si Si O O O Si Si Si Si O Si O O O O O O Si O O Si O O O O O O O O O Si O O Si O O Hf Hf O O O O Hf O Hf O O O O O O O Hf O O O O Hf Hf O O O Hf Hf O O Hf Hf O O O Hf O O O O O O O Hf Hf O Hf O O O O O O O O Hf O Hf O Hf Hf O O Hf O Hf O Hf O Hf Hf O O O Nd O Nd Nd Mo O O Nd O O O Nd O O O O Nd Mo O O O", "tags": "00010100000110000111010101100011010000111011011010101100001101001110101121222121112211121121222212212221221122112221221111221112121121122122111111111111111111111111111", "positions_angstrom": [[4.517, 4.554, 6.32], [3.075, 4.313, 7.013], [4.161, 9.939, 6.337], [7.026, 4.812, 13.814], [8.043, 7.101, 6.402], [4.56, 7.498, 14.872], [4.951, 3.144, 5.663], [3.866, 0.668, 8.818], [1.1, 3.578, 8.68], [8.564, 9.489, 8.768], [5.426, 1.963, 6.68], [10.312, 2.364, 12.945], [1.69, 4.164, 12.056], [9.339, 2.092, 8.408], [1.422, 2.11, 6.572], [8.844, 5.83, 5.806], [1.598, 0.598, 7.153], [6.5, 5.33, 12.386], [5.927, 8.464, 12.068], [7.803, 0.549, 10.713], [9.036, 8.365, 6.464], [6.498, 3.374, 10.663], [6.899, 2.22, 7.246], [10.151, 5.699, 14.265], [2.257, 0.732, 8.632], [5.826, 4.778, 10.935], [8.075, 9.526, 10.343], [7.51, 6.721, 7.9], [4.508, 1.939, 8.034], [8.569, 0.456, 6.511], [4.201, 4.574, 11.099], [3.908, 6.816, 13.555], [5.689, 4.797, 7.427], [5.364, 1.478, 15.157], [2.621, 10.382, 6.118], [6.006, 6.187, 8.199], [9.541, 4.578, 6.522], [8.461, 1.982, 7.027], [3.621, 2.418, 12.492], [5.934, 5.93, 9.792], [3.561, 9.483, 17.358], [9.264, 9.726, 7.301], [2.906, 1.14, 11.614], [3.295, 4.071, 12.328], [1.624, 3.633, 7.127], [4.638, 7.412, 12.178], [0.138, 2.606, 14.54], [5.227, 0.574, 5.865], [0.324, 4.246, 14.533], [0.638, 4.596, 6.262], [7.085, 7.958, 13.119], [5.017, 7.252, 7.478], [9.169, 8.911, 11.467], [5.31, 6.876, 17.731], [9.304, 4.631, 8.155], [4.519, 5.859, 5.329], [5.155, 7.275, 5.852], [0.322, 10.137, 7.346], [8.496, 5.317, 14.316], [2.538, 10.238, 12.249], [6.736, 7.377, 5.468], [2.371, 7.342, 13.678], [4.384, 8.617, 5.43], [4.37, 9.854, 7.976], [10.281, 6.686, 13.024], [9.97, 3.498, 10.648], [0.615, 2.969, 11.677], [8.979, 3.137, 6.005], [9.423, 2.052, 15.484], [10.008, 3.449, 9.04], [4.084, 0.867, 10.428], [1.542, 1.81, 11.024], [3.706, 2.937, 23.151], [1.941, 6.343, 20.462], [8.95, 1.526, 22.666], [3.708, 1.565, 24.625], [1.959, 4.055, 22.849], [3.658, 7.862, 21.004], [0.208, 2.94, 23.146], [7.023, 2.767, 21.044], [5.423, 1.598, 20.574], [1.75, 4.847, 18.826], [5.455, 1.526, 22.665], [3.704, 6.825, 24.596], [3.894, 6.222, 17.348], [0.092, 7.99, 20.828], [6.347, 0.116, 19.634], [1.962, 9.312, 22.837], [5.552, 6.681, 20.633], [9.137, 10.399, 18.746], [7.207, 4.385, 24.67], [8.923, 5.15, 18.825], [3.703, 4.383, 24.671], [0.21, 8.195, 23.117], [5.455, 5.533, 24.235], [8.955, 4.052, 22.854], [6.197, 5.04, 15.237], [3.713, 9.621, 24.655], [8.96, 0.27, 24.243], [0.132, 9.042, 18.928], [5.455, 4.053, 22.859], [0.209, 4.385, 24.664], [7.21, 8.192, 23.121], [3.697, 4.196, 18.544], [0.206, 6.825, 24.589], [5.452, 6.78, 22.643], [3.709, 2.747, 21.095], [8.948, 6.613, 20.502], [5.464, 9.31, 22.84], [1.959, 6.785, 22.639], [8.444, 8.272, 15.165], [5.465, 9.868, 12.753], [7.204, 1.567, 24.627], [0.211, 9.622, 24.655], [0.209, 1.566, 24.616], [7.342, 9.367, 18.581], [3.711, 8.192, 23.119], [7.204, 6.825, 24.598], [7.17, 3.956, 19.436], [0.135, 5.406, 20.69], [6.791, 3.175, 13.877], [0.244, 2.222, 17.807], [8.951, 6.781, 22.64], [7.214, 9.622, 24.661], [7.218, 7.963, 20.867], [8.621, 2.685, 18.935], [0.724, 9.265, 17.044], [1.958, 5.533, 24.228], [2.759, 2.387, 18.714], [7.204, 2.939, 23.152], [0.5, 2.68, 20.815], [8.837, 1.497, 17.337], [8.956, 5.533, 24.23], [7.988, 10.453, 13.705], [8.872, 7.794, 18.691], [5.462, 0.271, 24.244], [1.963, 1.528, 22.664], [0.004, 3.74, 19.219], [8.959, 9.31, 22.838], [1.962, 0.271, 24.241], [1.587, 10.363, 19.458], [2.183, 1.55, 20.526], [3.422, 9.159, 19.34], [3.884, 5.447, 20.18], [7.194, 5.425, 20.823], [7.361, 10.47, 16.929], [5.988, 9.402, 15.104], [0.047, 9.335, 13.772], [2.151, 7.597, 16.198], [8.372, 6.322, 16.712], [5.822, 3.087, 15.692], [6.44, 7.766, 16.945], [10.467, 6.435, 15.717], [1.202, 8.399, 12.037], [6.654, 8.676, 10.612], [1.522, 1.927, 14.98], [3.832, 0.218, 20.521], [2.037, 0.963, 16.9], [3.743, 5.132, 13.516], [1.921, 7.704, 18.948], [6.121, 5.637, 18.451], [4.343, 3.549, 16.576], [6.369, 1.545, 11.991], [8.822, 8.939, 13.546], [5.382, 3.063, 19.078], [7.111, 2.894, 16.878], [5.204, 7.971, 19.0]]}, "structure_after_r2SCAN": {"cell_angstrom": [10.5, 10.5, 30.0], "elements": "Si O Si Si Si O O Si O O Si O O O O O Si O Si O O O O Si O Si Si O O O O Si O O O Si Si Si O O O Si Si Si Si O Si O O O O O O Si O O Si O O O O O O O O O Si O O Si O O Hf Hf O O O O Hf O Hf O O O O O O O Hf O O O O Hf Hf O O O Hf Hf O O Hf Hf O O O Hf O O O O O O O Hf Hf O Hf O O O O O O O O Hf O Hf O Hf Hf O O Hf O Hf O Hf O Hf Hf O O O Nd O Nd Nd Mo O O Nd O O O Nd O O O O Nd Mo O O O", "tags": "00010100000110000111010101100011010000111011011010101100001101001110101121222121112211121121222212212221221122112221221111221112121121122122111111111111111111111111111", "positions_angstrom": [[4.517, 4.554, 6.32], [3.075, 4.313, 7.013], [4.161, 9.939, 6.337], [6.929, 4.944, 13.689], [8.043, 7.101, 6.402], [4.35, 7.671, 14.708], [4.951, 3.144, 5.663], [3.866, 0.668, 8.818], [1.1, 3.578, 8.68], [8.564, 9.489, 8.768], [5.426, 1.963, 6.68], [10.243, 2.374, 12.839], [1.639, 4.209, 11.994], [9.339, 2.092, 8.408], [1.422, 2.11, 6.572], [8.844, 5.83, 5.806], [1.598, 0.598, 7.153], [6.389, 5.477, 12.286], [5.824, 8.561, 11.961], [7.649, 0.62, 10.599], [9.036, 8.365, 6.464], [6.399, 3.418, 10.661], [6.899, 2.22, 7.246], [10.036, 5.871, 14.12], [2.257, 0.732, 8.632], [5.736, 4.826, 10.886], [7.982, 9.602, 10.294], [7.51, 6.721, 7.9], [4.508, 1.939, 8.034], [8.569, 0.456, 6.511], [4.104, 4.65, 10.994], [3.775, 6.927, 13.39], [5.689, 4.797, 7.427], [5.332, 1.521, 14.895], [2.621, 10.382, 6.118], [6.006, 6.187, 8.199], [9.541, 4.578, 6.522], [8.461, 1.982, 7.027], [3.61, 2.498, 12.433], [5.891, 5.987, 9.772], [3.383, 9.592, 17.0], [9.264, 9.726, 7.301], [2.878, 1.202, 11.593], [3.239, 4.145, 12.249], [1.624, 3.633, 7.127], [4.548, 7.504, 12.043], [0.026, 2.765, 14.404], [5.227, 0.574, 5.865], [0.184, 4.402, 14.293], [0.638, 4.596, 6.262], [6.953, 8.123, 13.074], [5.017, 7.252, 7.478], [9.075, 9.041, 11.432], [5.121, 6.935, 17.332], [9.304, 4.631, 8.155], [4.519, 5.859, 5.329], [5.155, 7.275, 5.852], [0.322, 10.137, 7.346], [8.388, 5.476, 14.173], [2.461, 10.335, 12.262], [6.736, 7.377, 5.468], [2.215, 7.384, 13.459], [4.384, 8.617, 5.43], [4.37, 9.854, 7.976], [10.112, 6.912, 12.917], [9.936, 3.557, 10.626], [0.589, 3.004, 11.624], [8.979, 3.137, 6.005], [9.276, 2.242, 15.311], [10.008, 3.449, 9.04], [4.061, 0.885, 10.424], [1.532, 1.869, 10.957], [3.5, 3.007, 22.752], [1.742, 6.422, 20.071], [8.743, 1.596, 22.266], [3.502, 1.635, 24.226], [1.753, 4.125, 22.449], [3.443, 7.935, 20.615], [0.001, 3.011, 22.747], [6.807, 2.826, 20.656], [5.192, 1.678, 20.192], [1.555, 4.906, 18.473], [5.249, 1.597, 22.266], [3.498, 6.895, 24.197], [3.694, 6.277, 16.985], [-0.079, 8.043, 20.452], [6.056, 0.166, 19.246], [1.755, 9.382, 22.438], [5.356, 6.726, 20.23], [8.926, 10.443, 18.512], [7.001, 4.456, 24.27], [8.733, 5.203, 18.441], [3.497, 4.453, 24.272], [0.004, 8.265, 22.718], [5.249, 5.603, 23.836], [8.749, 4.122, 22.455], [6.125, 5.151, 15.115], [3.506, 9.691, 24.256], [8.754, 0.341, 23.844], [-0.052, 9.108, 18.557], [5.248, 4.123, 22.46], [0.003, 4.456, 24.264], [7.003, 8.262, 22.722], [3.483, 4.249, 18.177], [-0.0, 6.895, 24.19], [5.246, 6.85, 22.244], [3.487, 2.831, 20.696], [8.766, 6.659, 20.115], [5.258, 9.38, 22.441], [1.753, 6.855, 22.24], [8.376, 8.43, 15.09], [5.335, 9.981, 12.588], [6.998, 1.637, 24.227], [0.005, 9.693, 24.256], [0.003, 1.636, 24.217], [7.155, 9.404, 18.313], [3.505, 8.263, 22.719], [6.998, 6.896, 24.198], [6.975, 4.006, 19.054], [-0.062, 5.474, 20.324], [6.704, 3.306, 13.702], [0.08, 2.186, 17.603], [8.745, 6.852, 22.24], [7.007, 9.692, 24.261], [7.012, 8.054, 20.42], [8.462, 2.741, 18.669], [0.545, 9.422, 16.698], [1.752, 5.603, 23.828], [2.593, 2.417, 18.33], [6.998, 3.009, 22.753], [0.308, 2.774, 20.478], [8.661, 1.541, 17.101], [8.75, 5.603, 23.83], [7.831, 10.613, 13.594], [8.718, 7.841, 18.329], [5.256, 0.341, 23.845], [1.756, 1.599, 22.264], [-0.184, 3.802, 18.875], [8.753, 9.38, 22.438], [1.756, 0.341, 23.842], [1.397, 10.414, 19.116], [1.962, 1.616, 20.145], [3.244, 9.245, 18.99], [3.686, 5.525, 19.8], [7.003, 5.494, 20.441], [7.179, 10.541, 16.671], [5.856, 9.534, 14.908], [-0.068, 9.551, 13.685], [2.014, 7.729, 15.936], [8.166, 6.414, 16.456], [5.695, 3.148, 15.452], [6.282, 7.855, 16.624], [10.358, 6.554, 15.581], [1.015, 8.588, 11.964], [6.586, 8.712, 10.521], [1.429, 2.154, 14.85], [3.609, 0.296, 20.19], [1.837, 0.97, 16.643], [3.682, 5.237, 13.409], [1.735, 7.777, 18.54], [5.958, 5.735, 18.083], [4.177, 3.616, 16.238], [6.299, 1.601, 11.978], [8.715, 9.106, 13.486], [5.169, 3.16, 18.727], [6.926, 2.958, 16.704], [4.957, 8.01, 18.611]]}, "notes_on_the_results": {"known_limit": "Where our DFT code holds a lanthanide's 4f shell in the core, it uses pslibrary's PAW files with an added f projector. That projector was set by agreement with VASP, so a repeat in VASP isn't wholly independent. "}, "run_times": ["melt and quench of 2 cells with the learned potential PET-MAD, 64 runs (167 atoms): 3,159 to 6,174 s each on 4 vCPUs (AMD EPYC).", "r²SCAN relaxation in our DFT code, 128 runs (167 atoms): 173 to 892 s each on 16 vCPUs (AMD EPYC, Intel Xeon).", "HSE06 single point in our DFT code, 4 runs (167 atoms): 528 to 905 s each on 16 vCPUs (AMD EPYC)."]}